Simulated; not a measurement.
{"formula": "Ti2ReB2", "space_group": "P4/mbm", "property": "plasma frequency and Fermi velocity", "method": {"name": "r²SCAN", "program": "The DFT code and BoltzTraP2 26.3.1", "known_error": "In our tests on 28 metals, its plasma frequencies missed the measured ones by 13% in the median and were mostly too high, most of all in the magnets Fe and FeSn, at 1.7 and 2.6 times the measured."}, "notes": ["BoltzTraP2 interpolated the bands from 441 irreducible k-points. The sums over the Fermi surface are at 300 K, without spin–orbit coupling. The plasma frequency is Drude's, unscreened. All electrons are taken to have one mean free path λ, which isn't calculated. Correlations that make electrons heavier are left out."], "values": {"plasma_frequency_eV": 3.93, "rms_fermi_velocity_1e5_m_per_s": 5.66, "resistivity_times_mean_free_path_1e-16_ohm_m2": 18.5, "lowest_plasma_frequency_eV": 3.06, "highest_plasma_frequency_eV": 5.25, "resistivity_times_mean_free_path_along_best_axis_1e-16_ohm_m2": 10.7, "resistivity_times_mean_free_path_along_worst_axis_1e-16_ohm_m2": 29.4}, "structure": {"cell": {"a": 5.927, "c": 3.166}, "sites": [["Ti", "4g", 0.1804, 0.6804, 0], ["Re", "2b", 0, 0, 0.5], ["B", "4h", 0.3916, 0.8916, 0.5]], "relaxed_in": "r²SCAN", "starting_structure": "a measured one from the Crystallography Open Database"}, "ground_state": {"method": "r²SCAN", "program": "dft", "energy_above_hull_meV_per_atom": 0, "magnetic_order": "none"}, "notes_on_the_results": {"notes": ["The plasma frequency is 3.06 eV in the ab plane and 5.25 along c, with a root mean square of 3.93. On their own k-mesh, these sums have 0.21 states per eV and atom at the Fermi level.", "The resistivity times λ is 29.4 × 10⁻¹⁶ Ω m² in the ab plane and 10.7 along c, with a harmonic mean of 18.5."]}, "run_times": {"this_property": ["r²SCAN single point with band energies (10 atoms, 400 k-points, bands at 80 k-points): 12 s on 4 vCPUs (AMD EPYC).", "r²SCAN single point with band energies, 4 runs (10 atoms, 400 k-points): from 6 s (bands at 320 k-points) to 13 s (bands at 190 k-points) on 16 vCPUs (AMD EPYC), summing to 41 s.", "BoltzTraP2, band interpolation and Boltzmann transport, 3 runs (10 atoms, 6 bands): from 3 s (80 irreducible k-points) to 4 s (441 irreducible k-points) on 4 vCPUs (AMD EPYC), summing to 11 s.", "Together these used 12 vCPU-minutes."]}}